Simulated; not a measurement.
{"reaction": "[ReO₃(OH)(H₂O)] + C₃H₄O₄ ⇌ [ReO₃(C₃H₃O₄)(H₂O)₂]", "what": "Exchange of hydroxide, oxide or water for C₃H₄O₄, to give Re(VII) with 1 × malonate, at a net charge of 0", "ligand": {"name": "malonate", "as_a_neutral_molecule": "C₃H₄O₄", "SMILES_without_its_movable_protons,_and_with_its_donors_numbered": "[O-:1]C(=[O:2])CC([O-:3])=[O:4]"}, "about": "An equilibrium in water at 25 °C and infinite dilution, of the sort that decides what wet etches, cleans and polishes dissolve and keep in solution. A complex here has one central atom, and is given in its lowest form found, with whatever number of bound waters that has. Ions and ligands are crossed to fill series, so many of these species would really precipitate, polymerise or react further, or form too slowly to be seen, and none of that is considered.", "series": ["Exchange of hydroxide, oxide or water for C₃H₄O₄, to give M(VII) with 1 × malonate, at a net charge of 0", "Exchange of hydroxide, oxide or water for L, with a charge of 0, to give Re(VII) with 1 × L, at a net charge of 0", "Exchange of hydroxide, oxide or water for C₃H₄O₄, to give Re(VII) with n × malonate, at a net charge of 0", "Exchange of hydroxide, oxide or water for C₃H₄O₄, to give Re(VII) with 1 × malonate, at a net charge of q"], "method": {"solvent": "There are two models of the water, both inside a continuum. The fuller one gives each solute 12 explicit outer waters, beyond any that are bound to its centre. The other has no outer waters. The continuum has no hydrogen bonds, and hydrates small or highly charged ions too weakly, so without outer waters a reaction that neutralises charge is often too favourable by many powers of ten.", "structures": "The learned potential OrbMol-v2, with a cheap continuum and corrections from DFT, searched the number of bound waters, the donors, the protons' places, the shape and the conformation. The lowest forms were then relaxed in B3LYP-D4 by PySCF, in C-PCM water with SMD's radii, with def2-SVP on H to F, def2-TZVP on heavier atoms (less the main groups' f functions), and diffuse functions on N, chalcogens and halogens. They were ranked by their free energy in ωB97M-V, the main method, less 8 kJ/mol for each bound water, which is our estimate of its gain from outer waters. The lowest was given outer waters, as were any close second and any likely form with one or two more bound waters, which may last only among outer ones. The lowest of those was then taken, by that method and the potential's vibrations, or by DFT's own where those were in doubt. It's used in every method. The model with no outer waters uses the form from which that cluster was begun, which needn't be its own lowest. Except under its clusters, a species is described below as it is with no outer waters.", "outer_waters": "The learned potential searched about 250 arrangements of the outer waters on that form, and B3LYP-D4 relaxed the whole of the likeliest cluster in which the solute keeps its protons and ligands. Its vibrations are from one-sided differences of DFT's forces, less the potential's estimate of their anharmonic error. A solute X has the chemical potential of X(H₂O)₁₂, less that of (H₂O)₁₂ at a twelfth of the liquid's concentration. One minimum so stands for the liquid's many arrangements. Bound waters may come off as it relaxes, which leaves more than 12 outer ones, and those further ones are subtracted at water's own chemical potential. The solute's conformation isn't searched again among the waters, so it may keep an inner hydrogen bond that they would really open. A free ligand, or an ion with only water's ligands, usually has the mean of two or three independent searches. Any CCSD(T) value with outer waters is ωB97M-V's, plus what CCSD(T) changes in the reaction without them, in which each proton is for this counted as H₃O⁺ less H₂O. There is none if a species has another form among the waters.", "free_energies": "All methods share the terms for nuclear motion: a rigid rotor with B3LYP-D4's unscaled harmonic vibrations, from differences of its forces, with Grimme's free-rotor entropy for modes under about 100 cm⁻¹. Small imaginary wavenumbers, which waters' nearly free turns often give, count as real. The terms include the spin's multiplicity and the symmetry number, which for a complex and its clusters is that of its donors on the nearest ideal polyhedron, halved if it's chiral and its ligand isn't. A linear complex has the whole molecule's, if that is larger. Other forms, conformers and orbital degeneracy aren't counted. Solutes are at 1 mol/L, and water is the pure liquid.", "stand_ins": "So it searched again, with a closed-shell element standing in for the centre, for the outer waters of [ReO₃(OH)(H₂O)], and for the outer waters of [ReO₃(C₃H₃O₄)(H₂O)₂]. DFT relaxed both results with the real element, and the second was taken if it was clearly lower or a new form.", "open_forms": "Where one of the free ligand's lowest forms was closed by a hydrogen bond from an acidic OH, its open conformers were searched too, and the lowest was also given outer waters, unless it lay far higher.", "energies": "Final energies are single points by PySCF, in the def2-TZVPD basis with density fitting, in SMD's continuum of water at 25 °C, with SMD18's radii for Br and I and at least 2 Å for each metal. Elements past Kr have def2's scalar-relativistic core potentials, and there is no other relativity, no spin–orbit coupling and no counterpoise correction. The second continuum is C-PCM, with 1.2 times the van der Waals radii (1.32 Å for H, and at least 2.4 Å for metals) and no surface tensions. The values in a vacuum are on the same structures. There most ions with two or more negative charges don't bind their last electrons, which only the basis holds in. CCSD(T) is a composite estimate of its basis limit in a vacuum, with ωB97M-V's solvation energy added: Hartree–Fock in quadruple zeta, MP2's correlation extrapolated from triple and quadruple zeta (both by PySCF), and Psi4's DLPNO-CCSD(T) less its local MP2 in triple zeta, with its normal cut-offs, but for a tight one on pairs and looser ones on triples. The bases are jun-cc-pV(n+d)Z for H, B to F and Al to Cl, cc-pwCVnZ for the d block, and aug-cc-pwCVnZ less its highest diffuse shell for the heavier p block, with core potentials from Cu on. The d block's outer cores and the heavier p block's d shells are correlated, and other cores are frozen. On 14 small reactions of ours, the local approximation was 0.014 eV (0.6% of their mean size) from canonical CCSD(T) on average, and at most 0.04 eV (3%), and bound every complex a little too weakly. The local approximation can err more for a metal's oxo ions than for other species. On seven such reactions it was within 0.04 eV of canonical CCSD(T) for four, and off by 1.0, 2.2 and 2.3 powers of ten for the rest, the last being for HMnO₄'s pKa with no outer waters, which it puts at −2.0 against the canonical −4.3 (about 50% off).", "water": "With outer waters, a water molecule's chemical potential is the step from (H₂O)₁₂ to (H₂O)₁₃, by the means of about 16 searches of each. Without them, it's that of one molecule in the continuum, at 55.34 mol/L.", "properties": "Charges, spins and Wiberg's bond orders are of ωB97M-V's orbitals in SMD, in intrinsic atomic orbitals that are built on the free atoms' Hartree–Fock orbitals. The frontier levels are that calculation's too, where the lowest empty one is often a diffuse state, and the dipole is about the centre of mass.", "tests": "Of 464 species that were searched again with twice the starts, 13 came out over 14 kJ/mol lower with outer waters, which is 2.5 powers of ten in a constant, and 13 as much higher. The largest fall was 25 kJ/mol. Of 925 searches of outer waters on ions that had several, 1 ended over 25 kJ/mol above their middle one, or the lower of two. Such a stray is left out, but wouldn't be noticed in a complex with a ligand, which nearly always has only one. In 189 reactions with no outer waters, ωB97M-V/def2-QZVPPD was 2.9 kJ/mol from the main method on average (4.2% of their free energies' mean size). In 189 reactions with no outer waters, ωB97M-V by Psi4 was 0.9 kJ/mol from the main method on average (1.3% of their free energies' mean size).", "runs": "The runs below include those on rival forms, whose warnings needn't apply to the forms that are used."}, "results": [{"model": "with 12 outer waters", "equation": "[ReO₃(OH)(H₂O)] + C₃H₄O₄ ⇌ [ReO₃(C₃H₃O₄)(H₂O)₂]", "known_error": "We found too few measured constants of this sort to check it. As a rough guide, this is the check of our binding constants. Against 553 binding constants that were measured, or follow from measured constants, ωB97M-V's values with 12 outer waters were 2.5 powers of ten off on average (50% of their mean size), with a mean error of +1.8.", "scatter": "Independent searches of one solute's outer waters scatter by about 6 kJ/mol, which here is a standard deviation of about 1.4 in the value.", "log₁₀ K of exchange": {"ωB97M-V": -2.4, "PBE0-D3(BJ)": -4.6, "r²SCAN-D4": -4.1, "CCSD(T)": -1.7}, "agreement": "The 4 methods agree in sign, and span 2.9, or 121% of ωB97M-V's value. They share the structures and the model of the water, whose errors aren't in that spread."}, {"model": "with no outer waters", "equation": "[ReO₃(OH)(H₂O)] + C₃H₄O₄ ⇌ [ReO₃(C₃H₃O₄)(H₂O)₂]", "known_error": "We found too few measured constants of this sort to check it. As a rough guide, this is the check of our binding constants. Against 553 binding constants that were measured, or follow from measured constants, ωB97M-V's values with no outer waters were 9.3 powers of ten off on average (185% of their mean size), with a mean error of +9.3.", "log₁₀ K of exchange": {"ωB97M-V": -4.1, "PBE0-D3(BJ)": -3.5, "r²SCAN-D4": -2.0, "LC-ωPBE-D3(BJ)": -3.8, "CCSD(T)": -3.4}, "agreement": "The 5 methods agree in sign, and span 2.1, or 51% of ωB97M-V's value. They share the structures and the model of the water, whose errors aren't in that spread.", "in_another_continuum": {"ωB97M-V in C-PCM": -3.2}}], "free_energy's_parts_kJ_per_mol": {"ωB97M-V energy in a vacuum": -54.7, "ωB97M-V SMD solvation": 14.4, "B3LYP-D4 nuclear motion, with spin and symmetry": 63.7, "total with no outer waters": 23.5, "ωB97M-V change to the model with outer waters": -9.9, "total with 12 outer waters": 13.6}, "species": [{"species": "[ReO₃(OH)(H₂O)]", "spin": "singlet", "coordination_number": 5, "shape": "distorted trigonal bipyramidal", "opposite_each_other": ["H₂O and O"], "bonds_to_the_centre": [{"donor": "O", "B3LYP-D4_lengths_Å": [1.709, 1.717, 1.718], "ωB97M-V_bond_orders": [1.6, 1.51, 1.51]}, {"donor": "OH", "B3LYP-D4_lengths_Å": [1.892], "ωB97M-V_bond_orders": [0.75]}, {"donor": "H₂O", "B3LYP-D4_lengths_Å": [2.414], "ωB97M-V_bond_orders": [0.16]}], "ωB97M-V_charges_e": {"Re": 2.25, "O, on average": -0.67, "OH": -0.37, "H₂O": 0.12}, "most_positive_proton": {"on": "O", "ωB97M-V_charge_e": 0.437, "B3LYP-D4_bond_length_Å": 0.975}, "ωB97M-V_levels_eV": {"highest filled": -11.343, "lowest empty": -0.526}, "ωB97M-V_dipole_D": 5.49, "ωB97M-V_SMD_solvation_energy_kJ_per_mol": -92.4, "CCSD_T1_diagnostic": 0.0234, "B3LYP-D4_zero_point_energy_kJ_per_mol": 125.7, "symmetry_number": 1, "searched": {"relaxations by the learned potential": 264, "constitutions ranked by DFT": 8, "forms that DFT began to relax": 6}, "other_forms": [{"form": "[ReO₃(OH)]", "spin": "singlet", "shape": "tetrahedral", "donors": {"O": 3, "OH": 1}, "free_energy_above_it_with_no_outer_waters_kJ_per_mol": {"ωB97M-V": -11.8, "PBE0-D3(BJ)": -14.0, "r²SCAN-D4": -6.9, "LC-ωPBE-D3(BJ)": -14.7}}], "its_clusters_with_outer_waters": [{"hydrogen_bonds_given_to_the_outer_waters": 3, "hydrogen_bonds_taken_from_them": 2, "ωB97M-V_charge_on_them_e": 0.22, "B3LYP-D4_bonds_to_the_centre_Å": {"O": [1.72, 1.72, 1.723], "OH": [1.855], "H₂O": [2.38]}, "ωB97M-V_chemical_potential_less_that_with_no_outer_waters_kJ_per_mol": 5.4}, {"hydrogen_bonds_given_to_the_outer_waters": 3, "hydrogen_bonds_taken_from_them": 4, "ωB97M-V_charge_on_them_e": 0.15, "B3LYP-D4_bonds_to_the_centre_Å": {"O": [1.713, 1.728, 1.729], "OH": [1.846], "H₂O": [2.384]}, "ωB97M-V_chemical_potential_less_that_with_no_outer_waters_kJ_per_mol": 5.3}]}, {"species": "C₃H₄O₄", "spin": "singlet", "the_ligands'_movable_protons_are_on": {"carboxyl O": 2}, "most_positive_proton": {"on": "O", "ωB97M-V_charge_e": 0.434, "B3LYP-D4_bond_length_Å": 0.977}, "ωB97M-V_most_negative_donor's_charge_e": -0.59, "ωB97M-V_levels_eV": {"highest filled": -10.992, "lowest empty": 0.852}, "ωB97M-V_dipole_D": 4.01, "ωB97M-V_SMD_solvation_energy_kJ_per_mol": -56.5, "CCSD_T1_diagnostic": 0.0157, "B3LYP-D4_zero_point_energy_kJ_per_mol": 200.4, "symmetry_number": 1, "searched": {"relaxations by the learned potential": 352, "constitutions ranked by DFT": 2, "forms that DFT began to relax": 8}, "other_forms": [{"form": "C₃H₄O₄", "spin": "singlet", "the_ligands'_movable_protons_are_on": {"carboxyl O": 2}, "conformation": "closed by a hydrogen bond from an acidic OH to another of its oxygens", "free_energy_above_it_with_no_outer_waters_kJ_per_mol": {"ωB97M-V": -3.6, "PBE0-D3(BJ)": -7.9, "r²SCAN-D4": -8.0, "LC-ωPBE-D3(BJ)": -5.3}}], "forms_compared_with_outer_waters": {"about": "Each is from its own search, and as DFT left it. Their free energies are by ωB97M-V and the learned potential's vibrations, and are unsure by about 10 kJ/mol. ", "forms": [{"form": "C₃H₄O₄", "spin": "singlet", "the_ligands'_movable_protons_are_on": {"carboxyl O": 2}, "free_energy_kJ_per_mol": 0}, {"form": "C₃H₄O₄", "spin": "singlet", "the_ligands'_movable_protons_are_on": {"carboxyl O": 2}, "conformation": "closed by a hydrogen bond from an acidic OH to another of its oxygens", "free_energy_kJ_per_mol": 7}]}, "its_clusters_with_outer_waters": [{"hydrogen_bonds_given_to_the_outer_waters": 2, "hydrogen_bonds_taken_from_them": 4, "ωB97M-V_charge_on_them_e": 0.11, "ωB97M-V_chemical_potential_less_that_with_no_outer_waters_kJ_per_mol": 4.6}, {"hydrogen_bonds_given_to_the_outer_waters": 2, "hydrogen_bonds_taken_from_them": 5, "ωB97M-V_charge_on_them_e": 0.05, "ωB97M-V_chemical_potential_less_that_with_no_outer_waters_kJ_per_mol": -3.6}, {"hydrogen_bonds_given_to_the_outer_waters": 2, "hydrogen_bonds_taken_from_them": 3, "ωB97M-V_charge_on_them_e": 0.13, "ωB97M-V_chemical_potential_less_that_with_no_outer_waters_kJ_per_mol": 4.9}]}, {"species": "[ReO₃(C₃H₃O₄)(H₂O)₂]", "spin": "singlet", "coordination_number": 6, "shape": "distorted octahedral", "opposite_each_other": ["H₂O and O", "H₂O and O", "O and carboxyl O of C₃H₃O₄"], "bonds_to_the_centre": [{"donor": "carboxyl O of C₃H₃O₄", "B3LYP-D4_lengths_Å": [2.083], "ωB97M-V_bond_orders": [0.39]}, {"donor": "O", "B3LYP-D4_lengths_Å": [1.714, 1.715, 1.717], "ωB97M-V_bond_orders": [1.58, 1.57, 1.54]}, {"donor": "H₂O", "B3LYP-D4_lengths_Å": [2.238, 2.259], "ωB97M-V_bond_orders": [0.26, 0.24]}], "ωB97M-V_charges_e": {"Re": 2.19, "C₃H₃O₄": -0.49, "O, on average": -0.63, "H₂O, on average": 0.11}, "the_ligands'_movable_protons_are_on": {"carboxyl O": 1}, "most_positive_proton": {"on": "O", "ωB97M-V_charge_e": 0.437, "B3LYP-D4_bond_length_Å": 0.978}, "ωB97M-V_levels_eV": {"highest filled": -11.052, "lowest empty": -0.621}, "ωB97M-V_dipole_D": 11.32, "ωB97M-V_SMD_solvation_energy_kJ_per_mol": -134.5, "CCSD_T1_diagnostic": 0.0208, "B3LYP-D4_zero_point_energy_kJ_per_mol": 336.4, "symmetry_number": 1, "searched": {"relaxations by the learned potential": 220, "constitutions ranked by DFT": 17, "forms that DFT began to relax": 9}, "other_forms": [{"form": "[ReO₃(C₃H₄O₄)(OH)]", "spin": "singlet", "shape": "trigonal bipyramidal", "donors": {"carboxyl O of C₃H₄O₄": 1, "OH": 1, "O": 3}, "the_ligands'_movable_protons_are_on": {"carboxyl O": 2}, "free_energy_above_it_with_no_outer_waters_kJ_per_mol": {"ωB97M-V": -11.5, "PBE0-D3(BJ)": -10.9, "r²SCAN-D4": -1.6, "LC-ωPBE-D3(BJ)": -10.8}}, {"form": "[ReO₃(C₃H₃O₄)(H₂O)]", "spin": "singlet", "shape": "octahedral", "donors": {"carboxyl O of C₃H₃O₄": 2, "O": 3, "H₂O": 1}, "the_ligands'_movable_protons_are_on": {"carboxyl O": 1}, "free_energy_above_it_with_no_outer_waters_kJ_per_mol": {"ωB97M-V": -7.6, "PBE0-D3(BJ)": -1.2, "r²SCAN-D4": -0.8, "LC-ωPBE-D3(BJ)": -5.2}}], "B3LYP-D4_harmonic_wavenumbers_cm⁻¹": "31 56 69 102 140 166 177 181 206 222 247 279 295 337 354 365 370 373 408 424 464 481 508 593 626 671 704 765 785 900 916 921 926 964 969 999 1037 1176 1180 1273 1366 1397 1410 1592 1612 1654 1722 3065 3078 3142 3318 3682 3769 3776", "B3LYP-D4_atoms_Å": "Re 0.000 0.000 0.000; O -4.784 -1.954 -2.864; C -3.551 -1.571 -2.570; O -2.707 -2.345 -2.143; C -3.332 -0.099 -2.838; C -1.909 0.307 -2.525; O -1.097 0.560 -3.422; O -1.626 0.321 -1.261; H -4.037 0.468 -2.210; H -3.574 0.103 -3.891; O 0.056 1.657 0.435; O 1.559 -0.592 0.408; O -1.028 -0.705 1.178; O 1.012 0.526 -1.926; O -0.216 -1.954 -1.112; H -4.890 -2.910 -2.690; H 1.694 -0.108 -2.205; H 0.345 0.600 -2.674; H -1.108 -2.110 -1.521; H 0.442 -2.114 -1.808", "its_clusters_with_outer_waters": [{"hydrogen_bonds_given_to_the_outer_waters": 3, "hydrogen_bonds_taken_from_them": 5, "ωB97M-V_charge_on_them_e": 0.13, "B3LYP-D4_bonds_to_the_centre_Å": {"carboxyl O of C₃H₃O₄": [2.125], "O": [1.715, 1.718, 1.722], "H₂O": [2.16, 2.211]}, "ωB97M-V_chemical_potential_less_that_with_no_outer_waters_kJ_per_mol": -2.7}], "the_first_cluster's_B3LYP-D4_atoms_Å": "Re 0.000 0.000 0.000; O -4.065 -2.246 -3.254; C -2.820 -2.240 -2.867; O -2.398 -2.882 -1.902; C -1.906 -1.396 -3.729; C -0.657 -1.019 -2.960; O 0.464 -1.425 -3.300; O -0.868 -0.282 -1.920; H -2.439 -0.492 -4.055; H -1.643 -1.983 -4.622; O 0.646 1.507 -0.502; O 0.870 -0.383 1.431; O -1.562 0.419 0.591; O 1.708 -0.945 -1.039; O -0.622 -2.068 -0.035; H -4.696 -2.754 -2.628; H 2.053 -1.767 -0.582; H 1.456 -1.193 -1.969; H -1.217 -2.426 -0.735; H -0.234 -2.806 0.528; O -7.117 -1.164 -0.758; H -6.437 -0.681 -0.224; H -7.829 -1.374 -0.135; O -3.883 -3.764 0.262; H -4.746 -3.737 -0.206; H -3.258 -3.586 -0.473; O -3.278 -5.444 2.337; H -3.509 -4.938 1.521; H -2.791 -6.222 2.025; O -3.309 -1.547 1.812; H -3.515 -2.324 1.237; H -2.596 -1.064 1.354; O -3.645 0.885 -1.738; H -2.749 0.518 -1.654; H -4.104 0.633 -0.909; O -5.817 -3.316 -1.670; H -6.370 -2.546 -1.351; H -6.430 -3.943 -2.083; O 0.306 -3.915 1.546; H 0.094 -4.805 1.226; H -0.350 -3.735 2.280; O -1.654 -3.417 3.312; H -2.213 -4.195 3.074; H -2.146 -2.665 2.918; O -5.114 0.138 0.567; H -5.355 0.879 1.144; H -4.534 -0.448 1.112; O 0.791 -3.408 -5.256; H 0.659 -2.718 -4.570; H 0.540 -4.235 -4.819; O 2.660 -3.013 0.346; H 3.093 -3.747 -0.115; H 1.912 -3.406 0.848; O 3.700 -0.931 1.945; H 2.836 -0.484 1.929; H 3.522 -1.734 1.414"}], "run_times": ["a search by a learned potential (OrbMol-v2, with a cheap continuum), with single points by B3LYP-D4 in C-PCM water in PySCF, 3 runs (3 to 12 atoms): 18 to 197 s each on 8 vCPUs (AMD EPYC).", "relaxation of the likeliest forms by B3LYP-D4 in C-PCM water, in PySCF, 4 runs (3 to 11 atoms): 17 to 202 s each on 4 vCPUs (AMD EPYC).", "a search by a learned potential (OrbMol-v2, with a cheap continuum), with single points and forces by B3LYP-D4 in C-PCM water in PySCF, 2 runs (11 to 12 atoms): 92 to 156 s each on 8 vCPUs (AMD EPYC, Intel Xeon).", "vibrations by B3LYP-D4 in C-PCM water, in PySCF, 5 runs (3 to 11 atoms): 5 to 209 s each on 4 vCPUs (AMD EPYC, Intel Xeon).", "def2-TZVPD single points in PySCF, in four functionals in SMD water, and in ωB97M-V also in C-PCM and a vacuum, 14 runs (3 to 20 atoms): 11 to 1,203 s each on 4 vCPUs (AMD EPYC, Intel Xeon).", "a search of outer waters by a learned potential (OrbMol-v2, with a cheap continuum), 12 runs (42 to 56 atoms): 361 to 1,404 s each on 32 vCPUs (AMD EPYC, Intel Xeon).", "relaxation with outer waters by B3LYP-D4 in C-PCM water, in PySCF, 18 runs (42 to 56 atoms): 398 to 2,293 s each on 16 vCPUs (AMD EPYC, Intel Xeon).", "a search of outer waters by a learned potential (OrbMol-v2, with a cheap continuum), with a closed-shell stand-in for the centre, 6 runs (42 to 56 atoms): 410 to 1,439 s each on 32 vCPUs (AMD EPYC, Intel Xeon).", "def2-TZVPD single points in PySCF, in three functionals in SMD water, 8 runs (45 to 47 atoms): 655 to 1,094 s each on 16 vCPUs (AMD EPYC, Intel Xeon).", "vibrations with outer waters by B3LYP-D4 in C-PCM water, in PySCF, 8 runs (45 to 56 atoms): 1,729 to 2,561 s each on 32 vCPUs (AMD EPYC, Intel Xeon).", "a search by a learned potential (OrbMol-v2, with a cheap continuum), with single points and forces by B3LYP-D4 in C-PCM water in PySCF (20 atoms): 421 s on 16 vCPUs (AMD EPYC).", "relaxation of the likeliest forms by B3LYP-D4 in C-PCM water, in PySCF (20 atoms): 788 s on 8 vCPUs (Intel Xeon).", "vibrations by B3LYP-D4 in C-PCM water, in PySCF, 3 runs (17 to 20 atoms): 324 to 519 s each on 16 vCPUs (AMD EPYC).", "def2-TZVPD single points in PySCF, in three functionals in SMD water (56 atoms): 1,959 s on 32 vCPUs (AMD EPYC)."]}